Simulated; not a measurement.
{"formula": "Co2Fe3Nb(PO4)6", "space_group": "R3", "property": "relaxed structure and formation energy", "method": {"name": "r²SCAN+U (U = 2.3 eV on Co and 2.5 eV on Fe)", "program": "dft", "known_error": "On oxides and halides with a U in our tests, it missed measured formation enthalpies by 0.03 eV per atom and volumes by 1% on average. Its competing phases and elements may have used any of our builds. Put on one zero, their energies agreed within 0.13 meV per atom in nine of ten, but about one magnetic run in fifty ended in another state."}, "notes": ["A learned potential took the relaxation's first steps, and DFT finished it. No distortion of lower symmetry was looked for, except any that an order of spins or orbitals brings, so the crystal may be unstable against one.", "The hull is built from a list of measured and predicted phases of these elements, in the same method. Most of those were relaxed by a learned potential and then loosely by DFT, which in a few left the potential's cell as it was.", "The energies of the metals with a U, and of O₂, F₂ and Cl₂, each have a shift that is fitted to measured formation enthalpies.", "A label such as Co1 counts that element's sites, in the structure's order.", "In our tests on oxides, the gap in r²SCAN with a U missed measured ones by 0.5 eV on average, and was about as often too wide as too narrow.", "r²SCAN+U can choose the wrong magnetic order, or give one to a crystal that really has none."], "caution": "Some of these results are doubtful; see the notes after them.", "values": {"formation_energy_eV_per_atom": -2.279, "energy_above_hull_meV_per_atom": 27, "band_gap_eV": 2.8, "gap_is_direct": false, "least_direct_gap_eV": 2.91, "density_g_per_cm3": 3.57, "volume_Å3_per_atom": 12.24, "magnetic_order": "ferrimagnetic", "kind_of_order_is_decided_in_this_method": false, "net_moment_μB_per_formula_unit": 1.0, "dimensions_of_bonding": 3, "is_polar": true, "nearest_neighbours_Å": {"P–O": 1.5, "Fe–O": 1.91, "Nb–O": 1.91, "Co–O": 2.11}, "neighbours": {"Co1 and Co2": "6 O at 2.11 to 2.24 Å", "Fe1, Fe2 and Fe3": "6 O at 1.91 to 2.09 Å [FeO₆ octahedron, angles 77 to 99°]", "Nb": "6 O (3 at 1.91 and 3 at 2.04 Å) [NbO₆ octahedron, angles 79 to 96°]", "P1 and P2": "4 O at 1.50 to 1.59 Å", "O1, O5 and O6": "1 P at 1.50 to 1.51 Å and 1 Fe at 1.91 to 1.93 Å (P–O–Fe 151 to 154°)", "O2": "1 P at 1.58 Å and 1 Nb at 1.91 Å (P–O–Nb 158°)", "O3": "1 P at 1.59 Å, 1 Nb at 2.04 Å and 1 Co at 2.24 Å", "O4, O7 and O8": "1 P at 1.53 to 1.54 Å, 1 Fe at 2.06 to 2.09 Å and 1 Co at 2.11 to 2.16 Å"}, "shortest_distances_of_other_pairs_Å": {"Co–Fe": 2.94, "Co–Nb": 3.04}, "lowest_mixture_of_other_formulas": [{"formula": "Co3Fe4(PO4)6", "space_group": "P-1", "share_of_atoms": 0.685, "formation_energy_eV_per_atom": -2.156, "structure_is_from": "the Materials Project"}, {"formula": "FeNb3(PO4)6", "space_group": "R3", "share_of_atoms": 0.315, "formation_energy_eV_per_atom": -2.632, "structure_is_from": "the Materials Project"}], "energy_above_that_mixture_meV_per_atom": 27}, "structure": {"cell": {"a": 8.597, "c": 20.653}, "sites": [["Co", "3a", 0, 0, -0.0009], ["Co", "3a", 0, 0, 0.4961], ["Fe", "3a", 0, 0, 0.1412], ["Fe", "3a", 0, 0, 0.3515], ["Fe", "3a", 0, 0, 0.639], ["Nb", "3a", 0, 0, 0.8518], ["P", "9b", 0.0043, 0.7095, 0.2457], ["P", "9b", 0.0341, 0.3669, 0.4093], ["O", "9b", 0.001, 0.803, 0.3072], ["O", "9b", 0.0109, 0.1944, 0.8035], ["O", "9b", 0.0104, 0.8307, 0.9185], ["O", "9b", 0.0207, 0.185, 0.4216], ["O", "9b", 0.1395, 0.4658, 0.3503], ["O", "9b", 0.144, 0.6794, 0.8517], ["O", "9b", 0.1667, 0.4861, 0.7378], ["O", "9b", 0.1693, 0.6864, 0.2374]], "relaxed_in": "r²SCAN+U (U = 2.3 eV on Co and 2.5 eV on Fe)", "before_relaxation": {"source": "a calculated one from the Alexandria database", "space_group": "R3", "cell": {"a": 8.679, "c": 20.881}, "sites": [["Co", "3a", 0, 0, 0], ["Co", "3a", 0, 0, 0.4961], ["Fe", "3a", 0, 0, 0.1408], ["Fe", "3a", 0, 0, 0.3515], ["Fe", "3a", 0, 0, 0.6388], ["Nb", "3a", 0, 0, 0.8526], ["P", "9b", 0.0049, 0.7109, 0.2457], ["P", "9b", 0.0347, 0.3677, 0.4093], ["O", "9b", 0.0032, 0.8049, 0.3069], ["O", "9b", 0.0106, 0.195, 0.8035], ["O", "9b", 0.0116, 0.8301, 0.9189], ["O", "9b", 0.0202, 0.1851, 0.4213], ["O", "9b", 0.14, 0.467, 0.3507], ["O", "9b", 0.144, 0.6788, 0.8518], ["O", "9b", 0.167, 0.4858, 0.7377], ["O", "9b", 0.1693, 0.6867, 0.2374]]}}, "notes_on_the_results": {"notes": ["Through its 6 O, Co1 shares faces with 1 Fe and 1 Nb, and corners with 6 P. Through its 6 O, Co2 shares faces with 2 Fe, and corners with 6 P. Through its 6 O, each Fe shares a face with 1 Co, and corners with 6 P. Through its 6 O, Nb shares a face with 1 Co, and corners with 6 P. Through its 4 O, each P shares corners with 2 Co, 3 Fe and 1 Nb.", "The formation energy is relative to Co's fitted energy, Fe's fitted energy, bcc Nb, black P (measured enthalpies usually start from red P or else from white P, which lies higher) and O₂'s fitted energy.", "No other structure of this formula was found to lie lower.", "The magnetic order is undecided, since the lowest states are too close to rank with confidence.", "Occupations of the d shells' natural orbitals, out of 1 for each spin, with U = 2.3 eV on Co and 2.5 eV on Fe: Co1, majority 1.00 × 4, 0.99 and minority 1.00, 0.99, 0.09 × 2, 0.03; Co2, majority 1.00 × 2, 0.99 × 3 and minority 1.00, 0.99, 0.09 × 2, 0.03; Fe1, majority 1.00, 0.99 × 4 and minority 0.21 × 2, 0.10 × 2, 0.08; Fe2, majority 1.00, 0.99 × 4 and minority 0.21 × 2, 0.10 × 2, 0.07. Other sites are left out.", "The electrons with a U may settle in several states, and this is the lowest that a search found in this cell. The orbitals with a U have less symmetry than the starting structure, and the atoms were free to follow.", "The band gap runs from the top of the valence bands at a point near k = (0.04, 0.28, 1.05) in the minority spin to the bottom of the conduction bands at Γ in the other. The least direct gap within one spin lies at Γ. Here k is in the reciprocal axes of the conventional cell."]}, "run_times": {"relaxation_and_ground_state": ["The learned potential PET-OMat, first guess at the structure, which DFT may not use (36 atoms): 17 s on 4 vCPUs (AMD EPYC).", "r²SCAN+U single point (36 atoms, 3×3×3 k-mesh, spin-polarised): 58 s on 16 vCPUs (AMD EPYC).", "r²SCAN+U search for the lowest filling of the orbitals, 3 runs (36 atoms, spin-polarised, light settings): from 72 s (8 k-points) to 29 min (9 k-points) on 4 vCPUs (AMD EPYC), summing to 53 min.", "r²SCAN+U single point, 54 runs: from 15 s (36 atoms, 3×3×3 k-mesh, light settings) to 2.9 min (72 atoms, 45 k-points, spin-polarised) on 16 vCPUs (AMD EPYC), summing to 45 min.", "r²SCAN+U relaxation, 6 runs (36 atoms, spin-polarised): from 91 s (3×3×3 k-mesh, 6 steps) to 4.6 min (90 k-points, 5 steps) on 16 vCPUs (AMD EPYC), summing to 18 min.", "r²SCAN+U single point with band energies, 3 runs (36 atoms, 90 k-points, spin-polarised): from 78 s (bands at 15 k-points) to 3.4 min (bands at 121 k-points) on 16 vCPUs (AMD EPYC), summing to 6.2 min.", "Together these used 22 vCPU-hours."]}}